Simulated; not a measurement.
{"material": "amorphous Al₀.₅Si₀.₅O₁.₂₇N₀.₃₂ on GaN", "family": "amorphous insulators on GaN and silicon carbide", "design": {"channel": "GaN", "host": "Al", "guest": "Si", "share": 0.5, "nitrogen": 0.2}, "what": "one periodic stack of amorphous Al₀.₅Si₀.₅O₁.₂₇N₀.₃₂ and GaN(0001), with two interfaces", "formula": "Al25Ga120H18N137O71Si25", "method": "Quenched from the melt with the learned potential PET-MAD, and partly relaxed in r²SCAN with the channel's inner planes held. The barriers use this stack's line-up, HSE06 edges for the channel, and dielectric-dependent PBE0 edges for the vibrating glass. The channel is two mirrored halves, whose backs are capped with hydrogen and face each other across a gap.", "check_against_measurements": {"summary": "Barriers for holes were compared with 18 photoemission values from three groups, mostly of simple oxides on GaN. A change of insulator within one group's values was 0.63 eV off, against 1.03 eV for predicting no change, but among the metal oxides alone it was hardly better than predicting no change. Barriers for electrons failed the same check (1.6 eV off, no better than no change), and oxynitrides, the interface's own dipole and the other properties are unchecked.", "properties": {"barrier for holes": {"bar": "missed, with an error in a change of 0.63 eV, where 0.5 was allowed and predicting no change gives 1.03", "least_change_taken_as_resolved": "0.65 eV"}}, "failed": {"barrier for electrons": "an error in a change of 1.63 eV, against a bar of 0.50 and 1.60 for predicting no change"}}, "known_limit": "Against 12 measured cases on GaN and SiC, ten of this method's conduction edges were within about 0.8 eV, as often high as low. MgO's was about 3 eV too low, and that of an oxide of Al and Ti 1.5 eV too high. So a change in the barrier for electrons between insulators was no better than predicting none.", "caveats": ["By our own rule, a cell is partly crystallised if its cations' strongest Bragg peak is over half a perfect crystal's. Glassy ones have 0.15 to 0.4 of it, and some lie between.", "The hybrid's gaps of these glasses can miss those of real films by about 2 eV either way. Silica's is 9.9 eV against a measured 8.9 (Afanas'ev and Stesmans, 2000), and MgO's barriers on GaN are 2.3 eV for holes and 0.1 for electrons, against a measured 1.2 and 2.8 (Supardan and colleagues, 2019)."], "against_photoemission": "This very pair wasn't compared. In the check's Al₂O₃ on GaN, the insulator's conduction edge over the channel's valence edge is 0.13 eV above the median of 3 series of measurements (whose values span 0.8 eV), and the barrier for holes is within 0.1 eV of the median of 2 series of measurements (whose values span 0.8 eV). In the check's Al₀.₆₄Ti₀.₃₆O₁.₆₈ on GaN, the insulator's conduction edge over the channel's valence edge is 1.55 eV above one group's measured value, and the barrier for holes is 0.66 eV above one group's measured value. In the check's SiO₂ on GaN, the barrier for holes is within 0.1 eV of the median of 2 series of measurements (whose values span 1.2 eV). Nitrogen moves the valence edge, and this design may miss by another amount.", "quench_ps": 13.8, "partly_crystallised": false, "strongest_bragg_peak_of_the_cations": 0.219, "barriers_ev": {"electrons": 2.669, "holes": 1.066}, "r2scan_gap_at_one_k_point_ev": 1.222, "largest_force_left_ev_angstrom": 0.078, "structure_from_learned_potential": {"lattice_angstrom": [[9.567, 5.524, 0.0], [-9.567, 5.524, 0.0], [0.0, 0.0, 47.012]], "sites_fractional": [["Ga", 0.0006, 0.5062, 0.5971], ["Ga", 0.1657, 0.8411, 0.5985], ["Ga", 0.9941, 0.0038, 0.597], ["Ga", 0.1651, 0.3365, 0.5945], ["Ga", 0.3341, 0.668, 0.5938], ["Ga", 0.3311, 0.1661, 0.5956], ["Ga", 0.5014, 0.4943, 0.5981], ["Ga", 0.6602, 0.8278, 0.5945], ["Ga", 0.5019, 0.9975, 0.5951], ["Ga", 0.6582, 0.3335, 0.5977], ["Ga", 0.8355, 0.6835, 0.6], ["Ga", 0.831, 0.1772, 0.5979], ["N", 0.1646, 0.6733, 0.5834], ["N", 0.3357, 0.0009, 0.5838], ["N", 0.1636, 0.1667, 0.5839], ["N", 0.3349, 0.4973, 0.5827], ["N", 0.4994, 0.8338, 0.5806], ["N", 0.4943, 0.3266, 0.5812], ["N", 0.6627, 0.6638, 0.5825], ["N", 0.8271, 0.0039, 0.5839], ["N", 0.6654, 0.1693, 0.583], ["N", 0.8299, 0.505, 0.5863], ["N", 0.002, 0.8419, 0.5832], ["N", 0.9978, 0.3379, 0.5824], ["Ga", 0.1659, 0.6679, 0.5417], ["Ga", 0.3335, 0.9997, 0.5417], ["Ga", 0.1662, 0.1662, 0.5415], ["Ga", 0.3348, 0.4995, 0.5414], ["Ga", 0.5003, 0.8335, 0.5402], ["Ga", 0.4997, 0.3328, 0.5409], ["Ga", 0.6662, 0.6654, 0.5417], ["Ga", 0.8324, 0.0007, 0.5419], ["Ga", 0.667, 0.1674, 0.5416], ["Ga", 0.8324, 0.501, 0.543], ["Ga", 0.9998, 0.8338, 0.542], ["Ga", 0.999, 0.3338, 0.5412], ["N", 0.0, 0.5, 0.528], ["N", 0.1667, 0.8333, 0.528], ["N", 0.0, 0.0, 0.528], ["N", 0.1667, 0.3333, 0.528], ["N", 0.3333, 0.6667, 0.528], ["N", 0.3333, 0.1667, 0.528], ["N", 0.5, 0.5, 0.528], ["N", 0.6667, 0.8333, 0.528], ["N", 0.5, 0.0, 0.528], ["N", 0.6667, 0.3333, 0.528], ["N", 0.8333, 0.6667, 0.528], ["N", 0.8333, 0.1667, 0.528], ["Ga", 0.0, 0.5, 0.4863], ["Ga", 0.1667, 0.8333, 0.4863], ["Ga", 0.0, 0.0, 0.4863], ["Ga", 0.1667, 0.3333, 0.4863], ["Ga", 0.3333, 0.6667, 0.4863], ["Ga", 0.3333, 0.1667, 0.4863], ["Ga", 0.5, 0.5, 0.4863], ["Ga", 0.6667, 0.8333, 0.4863], ["Ga", 0.5, 0.0, 0.4863], ["Ga", 0.6667, 0.3333, 0.4863], ["Ga", 0.8333, 0.6667, 0.4863], ["Ga", 0.8333, 0.1667, 0.4863], ["N", 0.1667, 0.6667, 0.4727], ["N", 0.3333, 1.0, 0.4727], ["N", 0.1667, 0.1667, 0.4727], ["N", 0.3333, 0.5, 0.4727], ["N", 0.5, 0.8333, 0.4727], ["N", 0.5, 0.3333, 0.4727], ["N", 0.6667, 0.6667, 0.4727], ["N", 0.8333, 1.0, 0.4727], ["N", 0.6667, 0.1667, 0.4727], ["N", 0.8333, 0.5, 0.4727], ["N", 0.0, 0.8333, 0.4727], ["N", 1.0, 0.3333, 0.4727], ["Ga", 0.1667, 0.6667, 0.4311], ["Ga", 0.3333, 1.0, 0.4311], ["Ga", 0.1667, 0.1667, 0.4311], ["Ga", 0.3333, 0.5, 0.4311], ["Ga", 0.5, 0.8333, 0.4311], ["Ga", 0.5, 0.3333, 0.4311], ["Ga", 0.6667, 0.6667, 0.4311], ["Ga", 0.8333, 1.0, 0.4311], ["Ga", 0.6667, 0.1667, 0.4311], ["Ga", 0.8333, 0.5, 0.4311], ["Ga", 0.0, 0.8333, 0.4311], ["Ga", 1.0, 0.3333, 0.4311], ["N", 0.0, 0.5, 0.4175], ["N", 0.1667, 0.8333, 0.4175], ["N", 0.0, 0.0, 0.4175], ["N", 0.1667, 0.3333, 0.4175], ["N", 0.3333, 0.6667, 0.4175], ["N", 0.3333, 0.1667, 0.4175], ["N", 0.5, 0.5, 0.4175], ["N", 0.6667, 0.8333, 0.4175], ["N", 0.5, 0.0, 0.4175], ["N", 0.6667, 0.3333, 0.4175], ["N", 0.8333, 0.6667, 0.4175], ["N", 0.8333, 0.1667, 0.4175], ["Ga", 0.0, 0.5, 0.3758], ["Ga", 0.1667, 0.8333, 0.3758], ["Ga", 0.0, 0.0, 0.3758], ["Ga", 0.1667, 0.3333, 0.3758], ["Ga", 0.3333, 0.6667, 0.3758], ["Ga", 0.3333, 0.1667, 0.3758], ["Ga", 0.5, 0.5, 0.3758], ["Ga", 0.6667, 0.8333, 0.3758], ["Ga", 0.5, 0.0, 0.3758], ["Ga", 0.6667, 0.3333, 0.3758], ["Ga", 0.8333, 0.6667, 0.3758], ["Ga", 0.8333, 0.1667, 0.3758], ["N", 0.1667, 0.6667, 0.3622], ["N", 0.3333, 1.0, 0.3622], ["N", 0.1667, 0.1667, 0.3622], ["N", 0.3333, 0.5, 0.3622], ["N", 0.5, 0.8333, 0.3622], ["N", 0.5, 0.3333, 0.3622], ["N", 0.6667, 0.6667, 0.3622], ["N", 0.8333, 1.0, 0.3622], ["N", 0.6667, 0.1667, 0.3622], ["N", 0.8333, 0.5, 0.3622], ["N", 0.0, 0.8333, 0.3622], ["N", 1.0, 0.3333, 0.3622], ["H", 0.3333, 1.0, 0.3405], ["H", 0.1667, 0.1667, 0.3405], ["H", 0.3333, 0.5, 0.3405], ["H", 0.5, 0.8333, 0.3405], ["H", 0.6667, 0.6667, 0.3405], ["H", 0.6667, 0.1667, 0.3405], ["H", 0.8333, 0.5, 0.3405], ["H", 0.0, 0.8333, 0.3405], ["H", 1.0, 0.3333, 0.3405], ["Ga", 0.0029, 0.5013, 0.0009], ["Ga", 0.1843, 0.8322, 0.9939], ["Ga", 0.0041, 0.0027, 0.0003], ["Ga", 0.1699, 0.334, 0.9998], ["Ga", 0.3408, 0.6788, 0.9999], ["Ga", 0.3283, 0.1604, 0.0006], ["Ga", 0.5031, 0.4998, 0.0038], ["Ga", 0.6756, 0.8388, 0.0002], ["Ga", 0.4859, 0.979, 0.999], ["Ga", 0.6664, 0.3306, 0.002], ["Ga", 0.8367, 0.667, 0.9996], ["Ga", 0.8347, 0.1656, 0.0042], ["N", 0.1674, 0.6657, 0.0138], ["N", 0.3329, 0.9991, 0.0139], ["N", 0.1664, 0.1672, 0.0148], ["N", 0.3355, 0.5039, 0.0136], ["N", 0.5118, 0.8324, 0.0154], ["N", 0.4978, 0.3283, 0.0139], ["N", 0.6717, 0.6693, 0.0133], ["N", 0.8397, 0.0014, 0.0151], ["N", 0.6593, 0.1575, 0.0123], ["N", 0.8327, 0.5003, 0.0144], ["N", 0.0068, 0.8342, 0.0109], ["N", 0.0032, 0.3337, 0.0142], ["Ga", 0.167, 0.6678, 0.0548], ["Ga", 0.3323, 0.9987, 0.0549], ["Ga", 0.1664, 0.1667, 0.0556], ["Ga", 0.3326, 0.5009, 0.0552], ["Ga", 0.5015, 0.8331, 0.0559], ["Ga", 0.499, 0.3315, 0.0557], ["Ga", 0.6683, 0.6682, 0.0554], ["Ga", 0.8343, 0.9994, 0.0561], ["Ga", 0.6641, 0.1642, 0.0551], ["Ga", 0.8339, 0.501, 0.0556], ["Ga", 0.0025, 0.8337, 0.0537], ["Ga", 0.0017, 0.3345, 0.0556], ["N", 0.0, 0.5, 0.0689], ["N", 0.1667, 0.8333, 0.0689], ["N", 0.0, 0.0, 0.0689], ["N", 0.1667, 0.3333, 0.0689], ["N", 0.3333, 0.6667, 0.0689], ["N", 0.3333, 0.1667, 0.0689], ["N", 0.5, 0.5, 0.0689], ["N", 0.6667, 0.8333, 0.0689], ["N", 0.5, 0.0, 0.0689], ["N", 0.6667, 0.3333, 0.0689], ["N", 0.8333, 0.6667, 0.0689], ["N", 0.8333, 0.1667, 0.0689], ["Ga", 0.0, 0.5, 0.1105], ["Ga", 0.1667, 0.8333, 0.1105], ["Ga", 0.0, 0.0, 0.1105], ["Ga", 0.1667, 0.3333, 0.1105], ["Ga", 0.3333, 0.6667, 0.1105], ["Ga", 0.3333, 0.1667, 0.1105], ["Ga", 0.5, 0.5, 0.1105], ["Ga", 0.6667, 0.8333, 0.1105], ["Ga", 0.5, 0.0, 0.1105], ["Ga", 0.6667, 0.3333, 0.1105], ["Ga", 0.8333, 0.6667, 0.1105], ["Ga", 0.8333, 0.1667, 0.1105], ["N", 0.1667, 0.6667, 0.1241], ["N", 0.3333, 1.0, 0.1241], ["N", 0.1667, 0.1667, 0.1241], ["N", 0.3333, 0.5, 0.1241], ["N", 0.5, 0.8333, 0.1241], ["N", 0.5, 0.3333, 0.1241], ["N", 0.6667, 0.6667, 0.1241], ["N", 0.8333, 1.0, 0.1241], ["N", 0.6667, 0.1667, 0.1241], ["N", 0.8333, 0.5, 0.1241], ["N", 0.0, 0.8333, 0.1241], ["N", 1.0, 0.3333, 0.1241], ["Ga", 0.1667, 0.6667, 0.1657], ["Ga", 0.3333, 1.0, 0.1657], ["Ga", 0.1667, 0.1667, 0.1657], ["Ga", 0.3333, 0.5, 0.1657], ["Ga", 0.5, 0.8333, 0.1657], ["Ga", 0.5, 0.3333, 0.1657], ["Ga", 0.6667, 0.6667, 0.1657], ["Ga", 0.8333, 1.0, 0.1657], ["Ga", 0.6667, 0.1667, 0.1657], ["Ga", 0.8333, 0.5, 0.1657], ["Ga", 0.0, 0.8333, 0.1657], ["Ga", 1.0, 0.3333, 0.1657], ["N", 0.0, 0.5, 0.1793], ["N", 0.1667, 0.8333, 0.1793], ["N", 0.0, 0.0, 0.1793], ["N", 0.1667, 0.3333, 0.1793], ["N", 0.3333, 0.6667, 0.1793], ["N", 0.3333, 0.1667, 0.1793], ["N", 0.5, 0.5, 0.1793], ["N", 0.6667, 0.8333, 0.1793], ["N", 0.5, 0.0, 0.1793], ["N", 0.6667, 0.3333, 0.1793], ["N", 0.8333, 0.6667, 0.1793], ["N", 0.8333, 0.1667, 0.1793], ["Ga", 0.0, 0.5, 0.221], ["Ga", 0.1667, 0.8333, 0.221], ["Ga", 0.0, 0.0, 0.221], ["Ga", 0.1667, 0.3333, 0.221], ["Ga", 0.3333, 0.6667, 0.221], ["Ga", 0.3333, 0.1667, 0.221], ["Ga", 0.5, 0.5, 0.221], ["Ga", 0.6667, 0.8333, 0.221], ["Ga", 0.5, 0.0, 0.221], ["Ga", 0.6667, 0.3333, 0.221], ["Ga", 0.8333, 0.6667, 0.221], ["Ga", 0.8333, 0.1667, 0.221], ["N", 0.1667, 0.6667, 0.2346], ["N", 0.3333, 1.0, 0.2346], ["N", 0.1667, 0.1667, 0.2346], ["N", 0.3333, 0.5, 0.2346], ["N", 0.5, 0.8333, 0.2346], ["N", 0.5, 0.3333, 0.2346], ["N", 0.6667, 0.6667, 0.2346], ["N", 0.8333, 1.0, 0.2346], ["N", 0.6667, 0.1667, 0.2346], ["N", 0.8333, 0.5, 0.2346], ["N", 0.0, 0.8333, 0.2346], ["N", 1.0, 0.3333, 0.2346], ["H", 0.3333, 1.0, 0.2563], ["H", 0.1667, 0.1667, 0.2563], ["H", 0.3333, 0.5, 0.2563], ["H", 0.5, 0.8333, 0.2563], ["H", 0.6667, 0.6667, 0.2563], ["H", 0.6667, 0.1667, 0.2563], ["H", 0.8333, 0.5, 0.2563], ["H", 0.0, 0.8333, 0.2563], ["H", 1.0, 0.3333, 0.2563], ["Si", 0.9455, 0.5933, 0.8781], ["O", 0.7993, 0.5753, 0.8687], ["O", 0.7122, 0.8924, 0.9618], ["O", 0.9072, 0.4032, 0.6969], ["Si", 0.3505, 0.3197, 0.7916], ["Si", 0.2618, 0.0211, 0.6575], ["O", 0.4614, 0.8233, 0.9159], ["O", 0.567, 0.6306, 0.7717], ["Al", 0.8429, 0.465, 0.7267], ["O", 0.0766, 0.7758, 0.956], ["Al", 0.4662, 0.0832, 0.7036], ["O", 0.0001, 0.1026, 0.8166], ["Al", 0.8395, 0.3323, 0.9496], ["O", 0.2459, 0.6846, 0.8603], ["O", 0.4087, 0.7693, 0.7968], ["O", 0.3842, 0.3771, 0.8231], ["O", 0.6798, 0.9021, 0.8127], ["O", 0.3985, 0.0244, 0.6695], ["O", 0.6887, 0.4859, 0.7268], ["N", 0.99, 0.491, 0.9615], ["Al", 0.7092, 0.5808, 0.6528], ["Si", 0.1725, 0.1597, 0.9477], ["Al", 0.5231, 0.8188, 0.831], ["Si", 0.8394, 0.0321, 0.9482], ["O", 0.1206, 0.3936, 0.7311], ["O", 0.6421, 0.0976, 0.6912], ["O", 0.6189, 0.891, 0.7264], ["N", 0.2712, 0.4371, 0.8647], ["O", 0.667, 0.3112, 0.8646], ["O", 0.0993, 0.9069, 0.7339], ["O", 0.6955, 0.3571, 0.9624], ["N", 0.3568, 0.8398, 0.9713], ["N", 0.5354, 0.6607, 0.833], ["N", 0.1394, 0.0282, 0.8594], ["N", 0.5451, 0.4518, 0.6337], ["Si", 0.7288, 0.0169, 0.7062], ["N", 0.163, 0.1864, 0.7299], ["O", 0.3858, 0.4657, 0.9159], ["Al", 0.8481, 0.024, 0.798], ["O", 0.3761, 0.621, 0.958], ["Si", 0.5898, 0.3822, 0.8808], ["O", 0.8093, 0.1314, 0.7801], ["O", 0.3344, 0.1751, 0.6379], ["N", 0.2541, 0.1421, 0.791], ["O", 0.0328, 0.2324, 0.6812], ["O", 0.2032, 0.5561, 0.6839], ["Al", 0.7199, 0.6593, 0.8503], ["O", 0.5916, 0.2317, 0.6346], ["N", 0.9719, 0.4658, 0.8645], ["O", 0.8101, 0.1825, 0.8654], ["O", 0.8011, 0.3669, 0.7564], ["Si", 0.4753, 0.9347, 0.8911], ["O", 0.962, 0.0509, 0.636], ["O", 0.3734, 0.6712, 0.7365], ["O", 0.8255, 0.0543, 0.9145], ["O", 0.058, 0.7583, 0.8655], ["O", 0.4756, 0.7895, 0.6816], ["Si", 0.424, 0.5004, 0.8456], ["O", 0.511, 0.4826, 0.9632], ["O", 0.5319, 0.9616, 0.6345], ["O", 0.0345, 0.5123, 0.6366], ["N", 0.5085, 0.291, 0.6863], ["Al", 0.6662, 0.7425, 0.8001], ["O", 0.1699, 0.9002, 0.6355], ["N", 0.3491, 0.6673, 0.6327], ["O", 0.1852, 0.0382, 0.6853], ["Si", 0.563, 0.4487, 0.7016], ["O", 0.4218, 0.0247, 0.7815], ["Si", 0.364, 0.4688, 0.9488], ["Al", 0.6667, 0.4914, 0.9466], ["Al", 0.2688, 0.3713, 0.7363], ["O", 0.5576, 0.4977, 0.864], ["Al", 0.2983, 0.3327, 0.8922], ["O", 0.8323, 0.8635, 0.7815], ["N", 0.2132, 0.3242, 0.9603], ["O", 0.1985, 0.77, 0.7727], ["Al", 0.2794, 0.0818, 0.8849], ["Si", 0.9043, 0.772, 0.7925], ["N", 0.4899, 0.3229, 0.7741], ["Si", 0.9886, 0.2039, 0.6493], ["Si", 0.4559, 0.8089, 0.7158], ["N", 0.3262, 0.9437, 0.8845], ["O", 0.9107, 0.6793, 0.7675], ["O", 0.988, 0.8727, 0.9071], ["O", 0.78, 0.4736, 0.6573], ["Si", 0.8142, 0.3225, 0.8522], ["O", 0.7665, 0.6637, 0.8133], ["O", 0.3088, 0.4326, 0.7737], ["Si", 0.3828, 0.142, 0.7699], ["Al", 0.9551, 0.8274, 0.9424], ["Al", 0.1549, 0.507, 0.8638], ["O", 0.851, 0.1265, 0.7254], ["O", 0.204, 0.1707, 0.9127], ["Si", 0.1903, 0.0578, 0.7203], ["Al", 0.812, 0.8827, 0.6512], ["Al", 0.8884, 0.409, 0.6593], ["O", 0.6292, 0.5911, 0.6842], ["O", 0.0429, 0.8659, 0.8096], ["Al", 0.0873, 0.5059, 0.7104], ["O", 0.8042, 0.6664, 0.9576], ["Al", 0.1171, 0.0446, 0.8191], ["Al", 0.0232, 0.2147, 0.7176], ["O", 0.2726, 0.1104, 0.9628], ["O", 0.7828, 0.9601, 0.6804], ["Si", 0.3233, 0.8628, 0.793], ["O", 0.633, 0.4335, 0.9126], ["O", 0.4506, 0.4502, 0.7257], ["N", 0.8362, 0.7453, 0.637], ["N", 0.9943, 0.0209, 0.9565], ["Al", 0.6444, 0.1208, 0.6529], ["O", 0.8364, 0.2986, 0.9144], ["O", 0.1345, 0.3387, 0.6343], ["O", 0.8102, 0.33, 0.8187], ["O", 0.9568, 0.6057, 0.9126], ["O", 0.5209, 0.8992, 0.8614], ["Si", 0.7687, 0.1507, 0.8988], ["Al", 0.0707, 0.7529, 0.749], ["Si", 0.2336, 0.8238, 0.8581], ["O", 0.6012, 0.0803, 0.9034], ["Al", 0.5786, 0.4868, 0.7552], ["Si", 0.488, 0.7993, 0.6477], ["O", 0.4148, 0.2618, 0.8817], ["Al", 0.4047, 0.6332, 0.7704], ["O", 0.6373, 0.8142, 0.6352], ["N", 0.839, 0.2174, 0.641], ["O", 0.3598, 0.1145, 0.7336], ["Si", 0.4998, 0.2997, 0.6501], ["Si", 0.0557, 0.6288, 0.9401], ["Si", 0.9971, 0.8883, 0.8728], ["Al", 0.1957, 0.5266, 0.6487], ["O", 0.0245, 0.6068, 0.7275], ["O", 0.8436, 0.8303, 0.8603], ["O", 0.205, 0.6646, 0.9268], ["O", 0.8423, 0.1732, 0.9635], ["O", 0.3996, 0.9157, 0.7199], ["Al", 0.8047, 0.2768, 0.7843], ["O", 0.2869, 0.8807, 0.826], ["Si", 0.3572, 0.7501, 0.9421]]}, "structure_after_r2scan": {"lattice_angstrom": [[9.567, 5.524, 0.0], [-9.567, 5.524, 0.0], [0.0, 0.0, 47.012]], "sites_fractional": [["Ga", 0.9989, 0.5042, 0.5972], ["Ga", 0.1656, 0.8393, 0.5985], ["Ga", 0.9924, 0.0021, 0.5972], ["Ga", 0.163, 0.3344, 0.5949], ["Ga", 0.3322, 0.6655, 0.5939], ["Ga", 0.3304, 0.1648, 0.5958], ["Ga", 0.4999, 0.4931, 0.5981], ["Ga", 0.6587, 0.8259, 0.5944], ["Ga", 0.5008, 0.9953, 0.5948], ["Ga", 0.6575, 0.331, 0.5975], ["Ga", 0.8346, 0.6814, 0.6], ["Ga", 0.8287, 0.1752, 0.5984], ["N", 0.1631, 0.6715, 0.5834], ["N", 0.335, 0.0001, 0.5837], ["N", 0.1626, 0.1651, 0.5841], ["N", 0.3327, 0.495, 0.5826], ["N", 0.4977, 0.8314, 0.5805], ["N", 0.4936, 0.3254, 0.5814], ["N", 0.6618, 0.6625, 0.5824], ["N", 0.8258, 0.0024, 0.5839], ["N", 0.6642, 0.1672, 0.5829], ["N", 0.8286, 0.5031, 0.5861], ["N", 0.002, 0.8411, 0.5834], ["N", 0.996, 0.3357, 0.5825], ["Ga", 0.1655, 0.6677, 0.5418], ["Ga", 0.3334, 0.9998, 0.5418], ["Ga", 0.1661, 0.1661, 0.5417], ["Ga", 0.3344, 0.499, 0.5415], ["Ga", 0.5002, 0.8332, 0.5402], ["Ga", 0.4996, 0.3327, 0.541], ["Ga", 0.666, 0.6653, 0.5417], ["Ga", 0.8322, 0.0008, 0.542], ["Ga", 0.6671, 0.1672, 0.5416], ["Ga", 0.8323, 0.5009, 0.5431], ["Ga", 1.0, 0.8338, 0.5421], ["Ga", 0.9988, 0.3336, 0.5414], ["N", 0.0, 0.5, 0.528], ["N", 0.1667, 0.8333, 0.528], ["N", 0.0, 0.0, 0.528], ["N", 0.1667, 0.3333, 0.528], ["N", 0.3333, 0.6667, 0.528], ["N", 0.3333, 0.1667, 0.528], ["N", 0.5, 0.5, 0.528], ["N", 0.6667, 0.8333, 0.528], ["N", 0.5, 0.0, 0.528], ["N", 0.6667, 0.3333, 0.528], ["N", 0.8333, 0.6667, 0.528], ["N", 0.8333, 0.1667, 0.528], ["Ga", 0.0, 0.5, 0.4863], ["Ga", 0.1667, 0.8333, 0.4863], ["Ga", 0.0, 0.0, 0.4863], ["Ga", 0.1667, 0.3333, 0.4863], ["Ga", 0.3333, 0.6667, 0.4863], ["Ga", 0.3333, 0.1667, 0.4863], ["Ga", 0.5, 0.5, 0.4863], ["Ga", 0.6667, 0.8333, 0.4863], ["Ga", 0.5, 0.0, 0.4863], ["Ga", 0.6667, 0.3333, 0.4863], ["Ga", 0.8333, 0.6667, 0.4863], ["Ga", 0.8333, 0.1667, 0.4863], ["N", 0.1667, 0.6667, 0.4727], ["N", 0.3333, 1.0, 0.4727], ["N", 0.1667, 0.1667, 0.4727], ["N", 0.3333, 0.5, 0.4727], ["N", 0.5, 0.8333, 0.4727], ["N", 0.5, 0.3333, 0.4727], ["N", 0.6667, 0.6667, 0.4727], ["N", 0.8333, 1.0, 0.4727], ["N", 0.6667, 0.1667, 0.4727], ["N", 0.8333, 0.5, 0.4727], ["N", 0.0, 0.8333, 0.4727], ["N", 1.0, 0.3333, 0.4727], ["Ga", 0.1667, 0.6667, 0.4311], ["Ga", 0.3333, 1.0, 0.4311], ["Ga", 0.1667, 0.1667, 0.4311], ["Ga", 0.3333, 0.5, 0.4311], ["Ga", 0.5, 0.8333, 0.4311], ["Ga", 0.5, 0.3333, 0.4311], ["Ga", 0.6667, 0.6667, 0.4311], ["Ga", 0.8333, 1.0, 0.4311], ["Ga", 0.6667, 0.1667, 0.4311], ["Ga", 0.8333, 0.5, 0.4311], ["Ga", 0.0, 0.8333, 0.4311], ["Ga", 1.0, 0.3333, 0.4311], ["N", 0.0, 0.5, 0.4175], ["N", 0.1667, 0.8333, 0.4175], ["N", 0.0, 0.0, 0.4175], ["N", 0.1667, 0.3333, 0.4175], ["N", 0.3333, 0.6667, 0.4175], ["N", 0.3333, 0.1667, 0.4175], ["N", 0.5, 0.5, 0.4175], ["N", 0.6667, 0.8333, 0.4175], ["N", 0.5, 0.0, 0.4175], ["N", 0.6667, 0.3333, 0.4175], ["N", 0.8333, 0.6667, 0.4175], ["N", 0.8333, 0.1667, 0.4175], ["Ga", 0.0, 0.5, 0.3758], ["Ga", 0.1667, 0.8333, 0.3758], ["Ga", 0.0, 0.0, 0.3758], ["Ga", 0.1667, 0.3333, 0.3758], ["Ga", 0.3333, 0.6667, 0.3758], ["Ga", 0.3333, 0.1667, 0.3758], ["Ga", 0.5, 0.5, 0.3758], ["Ga", 0.6667, 0.8333, 0.3758], ["Ga", 0.5, 0.0, 0.3758], ["Ga", 0.6667, 0.3333, 0.3758], ["Ga", 0.8333, 0.6667, 0.3758], ["Ga", 0.8333, 0.1667, 0.3758], ["N", 0.1667, 0.6667, 0.3622], ["N", 0.3333, 1.0, 0.3622], ["N", 0.1667, 0.1667, 0.3622], ["N", 0.3333, 0.5, 0.3622], ["N", 0.5, 0.8333, 0.3622], ["N", 0.5, 0.3333, 0.3622], ["N", 0.6667, 0.6667, 0.3622], ["N", 0.8333, 1.0, 0.3622], ["N", 0.6667, 0.1667, 0.3622], ["N", 0.8333, 0.5, 0.3622], ["N", 0.0, 0.8333, 0.3622], ["N", 1.0, 0.3333, 0.3622], ["H", 0.3333, 1.0, 0.3405], ["H", 0.1667, 0.1667, 0.3405], ["H", 0.3333, 0.5, 0.3405], ["H", 0.5, 0.8333, 0.3405], ["H", 0.6667, 0.6667, 0.3405], ["H", 0.6667, 0.1667, 0.3405], ["H", 0.8333, 0.5, 0.3405], ["H", 0.0, 0.8333, 0.3405], ["H", 1.0, 0.3333, 0.3405], ["Ga", 0.0047, 0.503, 0.0008], ["Ga", 0.1871, 0.8336, 0.9937], ["Ga", 0.0059, 0.0048, 0.0002], ["Ga", 0.1722, 0.3358, 0.9997], ["Ga", 0.3431, 0.6807, 0.9997], ["Ga", 0.3298, 0.1614, 0.0006], ["Ga", 0.5047, 0.5016, 0.0036], ["Ga", 0.6773, 0.8406, 1.0], ["Ga", 0.4877, 0.981, 0.9987], ["Ga", 0.6682, 0.3324, 0.0018], ["Ga", 0.8385, 0.6688, 0.9996], ["Ga", 0.8363, 0.1671, 0.004], ["N", 0.1698, 0.6674, 0.0138], ["N", 0.3343, 0.0001, 0.014], ["N", 0.1682, 0.169, 0.0148], ["N", 0.3375, 0.5056, 0.0135], ["N", 0.5136, 0.834, 0.0154], ["N", 0.4995, 0.3299, 0.0137], ["N", 0.6733, 0.6709, 0.0133], ["N", 0.8413, 0.0032, 0.0151], ["N", 0.6613, 0.1594, 0.0123], ["N", 0.8345, 0.502, 0.0144], ["N", 0.0083, 0.8361, 0.0109], ["N", 0.0049, 0.3351, 0.0142], ["Ga", 0.1672, 0.668, 0.0548], ["Ga", 0.3324, 0.9989, 0.0549], ["Ga", 0.1664, 0.1669, 0.0556], ["Ga", 0.3328, 0.501, 0.0551], ["Ga", 0.5016, 0.8333, 0.0558], ["Ga", 0.4991, 0.3316, 0.0556], ["Ga", 0.6685, 0.6685, 0.0553], ["Ga", 0.8345, 0.9996, 0.056], ["Ga", 0.6641, 0.1643, 0.0549], ["Ga", 0.8341, 0.5013, 0.0555], ["Ga", 0.0025, 0.834, 0.0536], ["Ga", 0.0019, 0.3346, 0.0555], ["N", 0.0, 0.5, 0.0689], ["N", 0.1667, 0.8333, 0.0689], ["N", 0.0, 0.0, 0.0689], ["N", 0.1667, 0.3333, 0.0689], ["N", 0.3333, 0.6667, 0.0689], ["N", 0.3333, 0.1667, 0.0689], ["N", 0.5, 0.5, 0.0689], ["N", 0.6667, 0.8333, 0.0689], ["N", 0.5, 0.0, 0.0689], ["N", 0.6667, 0.3333, 0.0689], ["N", 0.8333, 0.6667, 0.0689], ["N", 0.8333, 0.1667, 0.0689], ["Ga", 0.0, 0.5, 0.1105], ["Ga", 0.1667, 0.8333, 0.1105], ["Ga", 0.0, 0.0, 0.1105], ["Ga", 0.1667, 0.3333, 0.1105], ["Ga", 0.3333, 0.6667, 0.1105], ["Ga", 0.3333, 0.1667, 0.1105], ["Ga", 0.5, 0.5, 0.1105], ["Ga", 0.6667, 0.8333, 0.1105], ["Ga", 0.5, 0.0, 0.1105], ["Ga", 0.6667, 0.3333, 0.1105], ["Ga", 0.8333, 0.6667, 0.1105], ["Ga", 0.8333, 0.1667, 0.1105], ["N", 0.1667, 0.6667, 0.1241], ["N", 0.3333, 1.0, 0.1241], ["N", 0.1667, 0.1667, 0.1241], ["N", 0.3333, 0.5, 0.1241], ["N", 0.5, 0.8333, 0.1241], ["N", 0.5, 0.3333, 0.1241], ["N", 0.6667, 0.6667, 0.1241], ["N", 0.8333, 1.0, 0.1241], ["N", 0.6667, 0.1667, 0.1241], ["N", 0.8333, 0.5, 0.1241], ["N", 0.0, 0.8333, 0.1241], ["N", 1.0, 0.3333, 0.1241], ["Ga", 0.1667, 0.6667, 0.1657], ["Ga", 0.3333, 1.0, 0.1657], ["Ga", 0.1667, 0.1667, 0.1657], ["Ga", 0.3333, 0.5, 0.1657], ["Ga", 0.5, 0.8333, 0.1657], ["Ga", 0.5, 0.3333, 0.1657], ["Ga", 0.6667, 0.6667, 0.1657], ["Ga", 0.8333, 1.0, 0.1657], ["Ga", 0.6667, 0.1667, 0.1657], ["Ga", 0.8333, 0.5, 0.1657], ["Ga", 0.0, 0.8333, 0.1657], ["Ga", 1.0, 0.3333, 0.1657], ["N", 0.0, 0.5, 0.1793], ["N", 0.1667, 0.8333, 0.1793], ["N", 0.0, 0.0, 0.1793], ["N", 0.1667, 0.3333, 0.1793], ["N", 0.3333, 0.6667, 0.1793], ["N", 0.3333, 0.1667, 0.1793], ["N", 0.5, 0.5, 0.1793], ["N", 0.6667, 0.8333, 0.1793], ["N", 0.5, 0.0, 0.1793], ["N", 0.6667, 0.3333, 0.1793], ["N", 0.8333, 0.6667, 0.1793], ["N", 0.8333, 0.1667, 0.1793], ["Ga", 0.0, 0.5, 0.221], ["Ga", 0.1667, 0.8333, 0.221], ["Ga", 0.0, 0.0, 0.221], ["Ga", 0.1667, 0.3333, 0.221], ["Ga", 0.3333, 0.6667, 0.221], ["Ga", 0.3333, 0.1667, 0.221], ["Ga", 0.5, 0.5, 0.221], ["Ga", 0.6667, 0.8333, 0.221], ["Ga", 0.5, 0.0, 0.221], ["Ga", 0.6667, 0.3333, 0.221], ["Ga", 0.8333, 0.6667, 0.221], ["Ga", 0.8333, 0.1667, 0.221], ["N", 0.1667, 0.6667, 0.2346], ["N", 0.3333, 1.0, 0.2346], ["N", 0.1667, 0.1667, 0.2346], ["N", 0.3333, 0.5, 0.2346], ["N", 0.5, 0.8333, 0.2346], ["N", 0.5, 0.3333, 0.2346], ["N", 0.6667, 0.6667, 0.2346], ["N", 0.8333, 1.0, 0.2346], ["N", 0.6667, 0.1667, 0.2346], ["N", 0.8333, 0.5, 0.2346], ["N", 0.0, 0.8333, 0.2346], ["N", 1.0, 0.3333, 0.2346], ["H", 0.3333, 1.0, 0.2563], ["H", 0.1667, 0.1667, 0.2563], ["H", 0.3333, 0.5, 0.2563], ["H", 0.5, 0.8333, 0.2563], ["H", 0.6667, 0.6667, 0.2563], ["H", 0.6667, 0.1667, 0.2563], ["H", 0.8333, 0.5, 0.2563], ["H", 0.0, 0.8333, 0.2563], ["H", 1.0, 0.3333, 0.2563], ["Si", 0.9499, 0.5948, 0.8779], ["O", 0.8031, 0.576, 0.8686], ["O", 0.7153, 0.8944, 0.9617], ["O", 0.904, 0.4033, 0.6968], ["Si", 0.355, 0.3199, 0.792], ["Si", 0.2703, 0.0194, 0.6575], ["O", 0.4663, 0.8243, 0.9158], ["O", 0.571, 0.6324, 0.7717], ["Al", 0.8433, 0.4647, 0.7272], ["O", 0.0795, 0.7771, 0.9561], ["Al", 0.4659, 0.081, 0.7044], ["O", 0.0041, 0.0988, 0.8183], ["Al", 0.842, 0.3344, 0.9493], ["O", 0.2505, 0.6871, 0.8612], ["O", 0.4113, 0.7673, 0.797], ["O", 0.3924, 0.3832, 0.823], ["O", 0.6833, 0.9075, 0.8113], ["O", 0.4153, 0.0332, 0.6684], ["O", 0.69, 0.4859, 0.7269], ["N", 0.9928, 0.4927, 0.9614], ["Al", 0.7081, 0.5787, 0.6525], ["Si", 0.1763, 0.1626, 0.9475], ["Al", 0.5305, 0.8233, 0.8309], ["Si", 0.8426, 0.0343, 0.9481], ["O", 0.1192, 0.3886, 0.731], ["O", 0.6423, 0.096, 0.6922], ["O", 0.6147, 0.8883, 0.7266], ["N", 0.2768, 0.4403, 0.8645], ["O", 0.6714, 0.3121, 0.8649], ["O", 0.1035, 0.9056, 0.7351], ["O", 0.6981, 0.3589, 0.9623], ["N", 0.3599, 0.8427, 0.9711], ["N", 0.5434, 0.6661, 0.8332], ["N", 0.1466, 0.0288, 0.8597], ["N", 0.5404, 0.4516, 0.634], ["Si", 0.7275, 0.013, 0.7064], ["N", 0.1672, 0.1848, 0.7291], ["O", 0.3898, 0.4688, 0.9158], ["Al", 0.8566, 0.0274, 0.7986], ["O", 0.379, 0.6232, 0.9579], ["Si", 0.5967, 0.3868, 0.8808], ["O", 0.839, 0.1475, 0.7802], ["O", 0.3325, 0.1718, 0.6381], ["N", 0.2599, 0.1423, 0.7919], ["O", 0.0283, 0.2267, 0.6814], ["O", 0.2006, 0.5527, 0.684], ["Al", 0.7246, 0.6626, 0.8506], ["O", 0.5873, 0.23, 0.6338], ["N", 0.9766, 0.4679, 0.8641], ["O", 0.815, 0.1842, 0.8654], ["O", 0.8001, 0.3642, 0.7565], ["Si", 0.4815, 0.9372, 0.8911], ["O", 0.9578, 0.0478, 0.6361], ["O", 0.3725, 0.668, 0.7365], ["O", 0.8311, 0.0568, 0.9144], ["O", 0.0628, 0.7601, 0.8659], ["O", 0.4745, 0.7856, 0.6815], ["Si", 0.4305, 0.5057, 0.8456], ["O", 0.5143, 0.4854, 0.9631], ["O", 0.5296, 0.9559, 0.6338], ["O", 0.0319, 0.5082, 0.6366], ["N", 0.5097, 0.2913, 0.6863], ["Al", 0.6718, 0.7459, 0.8], ["O", 0.1793, 0.8957, 0.6361], ["N", 0.3459, 0.6626, 0.6327], ["O", 0.1981, 0.0308, 0.6865], ["Si", 0.5642, 0.4487, 0.7018], ["O", 0.4265, 0.0232, 0.7817], ["Si", 0.3675, 0.4716, 0.9486], ["Al", 0.6703, 0.4943, 0.9466], ["Al", 0.2692, 0.3692, 0.7366], ["O", 0.563, 0.5013, 0.8641], ["Al", 0.3041, 0.336, 0.8919], ["O", 0.8395, 0.8662, 0.7819], ["N", 0.2169, 0.327, 0.9602], ["O", 0.2014, 0.7672, 0.7733], ["Al", 0.2874, 0.0848, 0.8848], ["Si", 0.9096, 0.7732, 0.7931], ["N", 0.4941, 0.3238, 0.7743], ["Si", 0.9823, 0.1998, 0.6497], ["Si", 0.4527, 0.8049, 0.7156], ["N", 0.3328, 0.9462, 0.8848], ["O", 0.9138, 0.6787, 0.7681], ["O", 0.9938, 0.876, 0.9076], ["O", 0.7779, 0.4701, 0.6548], ["Si", 0.8184, 0.3243, 0.8522], ["O", 0.7711, 0.6664, 0.8137], ["O", 0.3117, 0.4319, 0.7739], ["Si", 0.3888, 0.1428, 0.7709], ["Al", 0.9586, 0.8291, 0.9425], ["Al", 0.1598, 0.5095, 0.8639], ["O", 0.8515, 0.1183, 0.7257], ["O", 0.2098, 0.1745, 0.9128], ["Si", 0.196, 0.0558, 0.7213], ["Al", 0.8085, 0.8788, 0.6512], ["Al", 0.8843, 0.4044, 0.659], ["O", 0.6317, 0.5905, 0.6842], ["O", 0.0488, 0.8652, 0.8101], ["Al", 0.0849, 0.501, 0.7106], ["O", 0.8074, 0.6689, 0.9578], ["Al", 0.1226, 0.0436, 0.8198], ["Al", 0.0236, 0.2089, 0.718], ["O", 0.2753, 0.1127, 0.9629], ["O", 0.7784, 0.9541, 0.6804], ["Si", 0.327, 0.8615, 0.7934], ["O", 0.6391, 0.4381, 0.9126], ["O", 0.4519, 0.4498, 0.7259], ["N", 0.8359, 0.7438, 0.6369], ["N", 0.9975, 0.0241, 0.9566], ["Al", 0.6275, 0.1135, 0.654], ["O", 0.8424, 0.3013, 0.9143], ["O", 0.1296, 0.3345, 0.6345], ["O", 0.8101, 0.3299, 0.8187], ["O", 0.9602, 0.6067, 0.9126], ["O", 0.5289, 0.9037, 0.8614], ["Si", 0.7741, 0.1533, 0.8987], ["Al", 0.0736, 0.7503, 0.7497], ["Si", 0.2387, 0.8264, 0.8586], ["O", 0.6071, 0.082, 0.9039], ["Al", 0.581, 0.4875, 0.7554], ["Si", 0.4854, 0.7943, 0.6476], ["O", 0.4212, 0.2651, 0.882], ["Al", 0.4077, 0.6328, 0.7704], ["O", 0.6344, 0.8091, 0.635], ["N", 0.8324, 0.2132, 0.6413], ["O", 0.3655, 0.114, 0.7345], ["Si", 0.4983, 0.3, 0.6503], ["Si", 0.0589, 0.6306, 0.94], ["Si", 0.0033, 0.8913, 0.8733], ["Al", 0.1926, 0.5225, 0.6491], ["O", 0.0256, 0.6041, 0.7281], ["O", 0.8495, 0.8322, 0.8609], ["O", 0.2087, 0.6672, 0.9269], ["O", 0.8441, 0.1745, 0.9634], ["O", 0.3926, 0.9092, 0.7186], ["Al", 0.8148, 0.2811, 0.7845], ["O", 0.2921, 0.8813, 0.8264], ["Si", 0.3613, 0.7533, 0.9419]]}, "definitions": "The barrier for holes is the channel's valence edge less the insulator's, and that for electrons is the insulator's conduction edge less the channel's. By our own rule, the glass's valence edge passes over one filled level for every 20 anions, which in oxides usually puts it 0.2 to 0.7 eV under the highest, and with nitrogen can put it further. Its conduction edge passes over up to as many empty levels that are spread over fewer than ten atoms.", "run_times": ["r²SCAN and HSE06 on the channel's crystal (4 atoms): 11 s on 16 vCPUs (Intel Xeon).", "melt, quench and vibrations of the glass with PET-MAD, 6 runs (124 atoms): 2,225 to 3,241 s each on 4 vCPUs (AMD EPYC).", "r²SCAN relaxation of the glass in the DFT code, 6 runs (124 atoms): 115 to 308 s each on 16 vCPUs (AMD EPYC, Intel Xeon).", "levels of the glass in the DFT code, once with HSE06 and twice with dielectric-dependent PBE0, 6 runs (124 atoms): 202 to 381 s each on 16 vCPUs (AMD EPYC, Intel Xeon).", "melt and quench of the insulator on the channel with PET-MAD, 10 runs (306 atoms): 886 to 4,164 s each on 16 vCPUs (AMD EPYC, Intel Xeon).", "r²SCAN relaxation of the stack in the DFT code, 10 runs (396 atoms): 277 to 1,438 s each on 16 vCPUs (AMD EPYC, Intel Xeon)."]}